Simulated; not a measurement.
{"formula": "Cs2Au2Si", "space_group": "C2/c", "property": "band gap", "method": {"name": "HSE06, without phonons or spin–orbit coupling, but for the values that name the coupling", "program": "dft", "known_error": "In our tests HSE06 closed several narrow gaps, of up to 0.3 eV, and an optical one of 0.75 eV. A zero can also be false where the real crystal has a lower symmetry."}, "caution": "The crystal's structure or ground state is in some doubt; see the notes after the results.", "values": {"band_gap_eV": 0.0, "band_gap_with_spin_orbit_eV": 0.0}, "structure": {"cell": {"a": 12.382, "b": 7.283, "c": 7.898, "beta": 102.39}, "sites": [["Cs", "8f", 0.1583, 0.1104, 0.1366], ["Au", "8f", 0.0933, 0.3707, 0.5141], ["Si", "4e", 0, 0.5456, 0.25]], "relaxed_in": "r²SCAN", "starting_structure": "a guess, made by putting other elements into a known structure and scaling its cell"}, "ground_state": {"method": "r²SCAN", "program": "dft", "energy_above_hull_meV_per_atom": 158, "band_gap_eV": 0.0, "band_gap_with_spin_orbit_eV": 0.0, "magnetic_order": "none"}, "notes_on_the_results": {"notes": ["The valence and conduction bands overlap, by at least 0.66 eV.", "When HSE06 is made self-consistent with spin–orbit coupling, any gap is still under 0.05 eV.", "The remaining notes are on the crystal's structure and ground state.", "The crystal's relaxation moved far from the starting structure."]}, "run_times": {"this_property": ["HSE06 single point with band energies (10 atoms, 48 k-points, bands at 9 k-points): 61 s on 16 vCPUs (Intel Xeon).", "HSE06+SOC single point with band energies (10 atoms, 48 k-points, bands at 2 k-points): 3.9 min on 32 vCPUs (Intel Xeon).", "Together these used 2.4 vCPU-hours."]}}